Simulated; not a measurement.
{"formula": "Zn2PCl", "space_group": "I-42d", "property": "electric field gradients and quadrupole couplings", "method": {"name": "r²SCAN", "program": "dft", "known_error": "In our tests on 74 crystals, 83 quadrupole couplings of various elements lay typically 10% from the measured ones, and within 25% four times in five, though small ones can be far off."}, "notes": ["The gradients are for atoms at rest. Vzz is the tensor's principal value of largest size. A coupling is the size of eQVzz/h, for the isotope's tabulated quadrupole moment Q (Stone, IAEA, INDC(NDS)-0833, 2021).", "The remaining notes are on the crystal's structure and ground state.", "The gap in r²SCAN is typically 20 to 30% too narrow, by our tests."], "structure": {"cell": {"a": 5.531, "c": 11.446}, "sites": [["Zn", "8d", 0.1973, 0.25, 0.125], ["P", "4a", 0, 0, 0], ["Cl", "4b", 0, 0, 0.5]], "relaxed_in": "r²SCAN", "starting_structure": "a calculated one from the Alexandria database"}, "values": {"sites": {"Zn": {"Vzz_1e21_V_per_m2": -14.8, "asymmetry": 0.27, "isotope": "67Zn", "quadrupole_coupling_size_MHz": 43.7, "highest_NQR_line_MHz": 12.9}, "P": {"Vzz_1e21_V_per_m2": 0.078, "asymmetry": 0.0}, "Cl": {"Vzz_1e21_V_per_m2": 0.108, "asymmetry": 0.0, "Vzz_axis": "along c", "isotope": "35Cl", "quadrupole_coupling_size_MHz": 0.213, "highest_NQR_line_MHz": 0.106}}}, "ground_state": {"method": "r²SCAN", "program": "dft", "energy_above_hull_meV_per_atom": 19, "magnetic_order": "none"}, "notes_on_the_results": {"notes": ["By Löwdin's projections, Cl's p orbital along the axis of Vzz holds 1.90 electrons, and the two across it 1.90 each on average. These counts move charge from anions to cations, so they compare only between sites with like neighbours, and to about 0.03 electron. In our tests an imbalance of under 0.2 electron followed the gradient poorly."]}, "run_times": {"this_property": ["r²SCAN single point with electric field gradients (8 atoms, 245 k-points): 14 s on 4 vCPUs (Intel Xeon).", "r²SCAN single point (8 atoms, 245 k-points): 17 s on 4 vCPUs (Intel Xeon).", "Together these used 2.1 vCPU-minutes."]}}